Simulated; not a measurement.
{"formula": "KLi2PaBr8", "space_group": "C2/m", "property": "spin–orbit splittings at the band edges", "method": {"name": "r²SCAN with spin–orbit coupling", "program": "dft", "known_error": "In our tests on 11 semiconductors with no atom heavier than tellurium, r²SCAN's split-off energies were typically 5% under the measured ones (in Carrier and Wei, arXiv:cond-mat/0403409), while its gaps are usually too narrow, and its spin splittings have had only one test against measurement (Sakano et al., arXiv:1205.3005)."}, "notes": ["The bands, and so the gap, were made self-consistent with spin–orbit coupling, with no atom moved.", "The crystal has an inversion, which with time reversal keeps every level twofold, so no band's spins are split.", "Coordinates of k are in the reciprocal axes of the conventional cell.", "The remaining notes are on the crystal's structure and ground state.", "Few compounds of Pa have been made, so a missing competing phase is likelier than usual.", "Where empty 5f levels set the gap, that in r²SCAN+rVV10 can be far narrower than a hybrid functional's, and we haven't tested it against measurement.", "With spin–orbit coupling a gap in r²SCAN+rVV10 is usually too narrow, so it needn't be nearer the real one than the gap without."], "caution": "The crystal's structure or ground state is in some doubt; see the notes after the results.", "values": {"r²SCAN_gap_without_the_coupling_eV": 1.4, "r²SCAN_gap_with_the_coupling_eV": 1.23, "valence_top_at": "near k = (1, 0, −0.02)", "conduction_bottom_at": "zone-boundary point k = (0, 0, 0.5)", "valence_spin_splitting_meV": 0, "valence_spin_splitting_coefficient_α_eV_Å": 0, "conduction_spin_splitting_meV": 0, "conduction_spin_splitting_coefficient_α_eV_Å": 0}, "structure": {"cell": {"a": 10.02, "b": 8.528, "c": 9.407, "beta": 95.13}, "sites": [["K", "2a", 0, 0, 0], ["Li", "4i", 0.497, 0, 0.8369], ["Pa", "2c", 0, 0, 0.5], ["Br", "4i", 0.2657, 0, 0.4996], ["Br", "4i", 0.3114, 0, -0.0156], ["Br", "8j", 0.0181, 0.2236, 0.7083]], "relaxed_in": "r²SCAN+rVV10", "starting_structure": "a calculated one from the Alexandria database"}, "ground_state": {"method": "r²SCAN+rVV10", "program": "dft", "energy_above_hull_meV_per_atom": 75, "magnetic_order": "none"}, "notes_on_the_results": {"notes": ["Without the coupling, neither edge is a threefold level that lies clear of the other bands, so no split-off energy is given.", "The remaining notes are on the crystal's structure and ground state.", "The crystal's relaxation moved far from the starting structure.", "The crystal's strongest bonds, judged by their lengths, formed layers before its relaxation, and now form a three-dimensional network."]}, "run_times": {"this_property": ["r²SCAN single point, 2 runs (12 atoms): 10 s (30 k-points) and 16 s (100 k-points) on 4 vCPUs (Intel Xeon).", "r²SCAN single point with band energies (12 atoms, 30 k-points, bands at 79 k-points): 17 s on 16 vCPUs (Intel Xeon).", "r²SCAN single point with band energies, 2 runs (12 atoms, 30 k-points): 14 s (bands at 20 k-points) and 17 s (bands at 31 k-points) on 4 vCPUs (Intel Xeon).", "r²SCAN+SOC single point with band energies (12 atoms, 30 k-points, with a search for the band edges over many further k-points): 20 s on 16 vCPUs (Intel Xeon).", "Together these used 14 vCPU-minutes."]}}